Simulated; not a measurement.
{"formula": "ZrCoAs2", "space_group": "P4/nmm", "property": "relaxed structure and formation energy", "method": {"name": "r²SCAN", "program": "dft", "known_error": "On magnetic metals in our tests, it missed measured formation enthalpies by 0.08 eV per atom and volumes by 2% on average. Its competing phases and elements may have used any of our builds. Put on one zero, their energies agreed within 0.13 meV per atom in nine of ten, but about one magnetic run in fifty ended in another state."}, "notes": ["A learned potential took the relaxation's first steps, and DFT finished it. No distortion of lower symmetry was looked for, except any that an order of spins or orbitals brings, so the crystal may be unstable against one.", "The hull is built from a list of measured and predicted phases of these elements, in the same method. Most of those were relaxed by a learned potential and then loosely by DFT, which in a few left the potential's cell as it was.", "In our tests the cohesive energies of 22 transition metals missed by 0.4 eV per atom on average, and a compound carries its elements' errors in proportion.", "The states at the Fermi level are averaged over about 0.1 eV.", "A label such as As1 counts that element's sites, in the structure's order.", "The formation energy is relative to ω-Zr (lower in r²SCAN than its usual form), ferromagnetic fcc Co (lower in r²SCAN than its usual form) and black As (not its usual form).", "Our list of phases has no other structure of this formula, so none was compared.", "r²SCAN puts the magnetic metals Cr, Fe and Co too low in energy beside many of their compounds, so one that has been made can seem unstable, most of all where that element is among its competing phases. In our tests, the formation energies of CoSb, Co₂P, Zr₂Co, HfCo₂, FeGe, FeSi and Cr₃Si lay about 0.1 to 0.2 eV per atom above measured ones, but those of Pt's alloys with Cr or Fe (CrPt₃, FePt, FePt₃ and Fe₃Pt) lay about as far below.", "r²SCAN can give a metal moments that are too large, or that the real one lacks, and can choose the wrong order."], "caution": "Some of these results are doubtful; see the notes after them.", "structure": {"origin_choice": 2, "cell": {"a": 3.837, "c": 8.839}, "sites": [["Zr", "2c", 0.25, 0.25, 0.2572], ["Co", "2a", 0.75, 0.25, 0], ["As", "2b", 0.75, 0.25, 0.5], ["As", "2c", 0.25, 0.25, 0.8493]], "relaxed_in": "r²SCAN", "before_relaxation": {"source": "a calculated one from the Alexandria database", "space_group": "P4/nmm", "origin_choice": 2, "cell": {"a": 3.85, "c": 8.914}, "sites": [["Zr", "2c", 0.25, 0.25, 0.2577], ["Co", "2a", 0.75, 0.25, 0], ["As", "2b", 0.75, 0.25, 0.5], ["As", "2c", 0.25, 0.25, 0.8472]]}}, "values": {"formation_energy_eV_per_atom": -0.718, "energy_above_hull_meV_per_atom": 53, "cohesive_energy_eV_per_atom": 4.76, "band_gap_eV": 0.0, "states_at_fermi_level_per_eV_per_atom": 0.3, "unenhanced_sommerfeld_coefficient_mJ_per_K2_per_mol_of_atoms": 0.7, "density_g_per_cm3": 7.66, "volume_Å3_per_atom": 16.27, "magnetic_order": "antiferromagnetic", "kind_of_order_is_decided_in_this_method": false, "net_moment_μB_per_formula_unit": 0.0, "dimensions_of_bonding": 3, "is_polar": false, "nearest_neighbours_Å": {"Co–As": 2.34, "As–As": 2.71, "Zr–As": 2.87}, "neighbours": {"Zr": "8 As (4 at 2.87 and 4 at 2.88 Å) and 4 Co at 2.97 Å [1 more As at 3.61 Å]", "Co": "4 As at 2.34 Å, 4 Co at 2.71 Å and 4 Zr at 2.97 Å [CoAs₄ tetrahedron]", "As1": "4 As at 2.71 Å and 4 Zr at 2.88 Å", "As2": "4 Co at 2.34 Å and 4 Zr at 2.87 Å"}, "shortest_distances_of_other_pairs_Å": {"Zr–Zr": 3.84}, "lowest_mixture_of_other_formulas": [{"formula": "CoAs2", "space_group": "P2_1/c", "share_of_atoms": 0.375, "formation_energy_eV_per_atom": -0.277, "structure_is_from": "the Materials Project"}, {"formula": "ZrCoAs", "space_group": "F-43m", "share_of_atoms": 0.375, "formation_energy_eV_per_atom": -0.89, "structure_is_by_analogy": true}, {"formula": "ZrAs", "space_group": "P6_3/mmc", "share_of_atoms": 0.25, "formation_energy_eV_per_atom": -1.332, "structure_is_from": "the Materials Project"}], "energy_above_that_mixture_meV_per_atom": 53}, "notes_on_the_results": {"notes": ["Through its 8 As, Zr shares faces with 4 Zr, edges with 4 Zr and 4 Co, and corners with 4 Zr and 8 Co. Through its 4 As, Co shares edges with 4 Zr and 4 Co, and corners with 8 Zr and 4 Co (Co–As–Co 110°).", "The magnetic order is undecided, since the lowest states are too close to rank with confidence.", "Its electrons could fill whole bands, but these overlap the next by at least 1.53 eV."]}, "run_times": {"relaxation_and_ground_state": ["The learned potential PET-OMat, first guess at the structure, which DFT may not use (8 atoms): 10 s on 4 vCPUs (AMD EPYC).", "r²SCAN single point, 7 runs (8 atoms): from 9 s (384 k-points, light settings) to 34 s (648 k-points, spin-polarised) on 4 vCPUs (AMD EPYC), summing to 2.0 min.", "r²SCAN single point, 13 runs (spin-polarised): from 11 s (16 atoms, 200 k-points, light settings) to 56 s (32 atoms, 162 k-points) on 16 vCPUs (AMD EPYC), summing to 6.8 min.", "r²SCAN relaxation, 6 runs (spin-polarised): from 12 s (8 atoms, 294 k-points, 6 steps) to 78 s (32 atoms, 168 k-points, 4 steps) on 16 vCPUs (AMD EPYC), summing to 4.1 min.", "r²SCAN single point (8 atoms, 384 k-points, spin-polarised, light settings): 2.8 min on 4 vCPUs (AMD EPYC).", "r²SCAN single point with band energies (16 atoms, 324 k-points, bands at 111 k-points, spin-polarised): 32 s on 16 vCPUs (AMD EPYC).", "Together these used 3.4 vCPU-hours."]}}